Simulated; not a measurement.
{"formula": "BeS", "space_group": "F-43m", "property": "refractive index and optical absorption", "method": {"name": "r²SCAN by independent particles, moved to HSE06's gap, without excitons, local fields, phonons or spin–orbit coupling", "program": "dft", "known_error": "In our tests on 54 crystals with direct gaps over 1.2 eV, it missed the refractive index measured below the gap by 3% on average, while Abbe numbers were about a quarter too high, and absorption near the edge was often only half the measured."}, "notes": ["Coordinates of k are in the reciprocal axes of the conventional cell.", "The remaining notes are on the crystal's structure and ground state.", "The gap in r²SCAN is typically 20 to 30% too narrow, by our tests."], "values": {"refractive_index_at_long_wavelengths": 2.22, "electronic_permittivity": 4.92, "refractive_index_at_589_nm": 2.27, "abbe_number": 33, "onset_of_direct_absorption_at_1_per_μm_eV": 6.79, "onset_above_band_gap_eV": 2.71, "onset_of_direct_absorption_at_10_per_μm_eV": 6.81, "direct_absorption_at_589_nm_per_μm": 0, "efficiency_of_an_ideal_solar_cell_0.5_μm_thick_by_direct_absorption_percent": 0.0}, "structure": {"cell": {"a": 4.869}, "sites": [["Be", "4a", 0, 0, 0], ["S", "4c", 0.25, 0.25, 0.25]], "relaxed_in": "r²SCAN", "starting_structure": "a measured one from the Crystallography Open Database"}, "ground_state": {"method": "r²SCAN", "program": "dft", "energy_above_hull_meV_per_atom": 0, "magnetic_order": "none"}, "notes_on_the_results": {"notes": ["Every transition is moved up by 0.59 eV, which makes the least direct gap 6.79 eV, as in HSE06. The band gap in HSE06 is 4.09 eV, and without phonons nothing is absorbed between the two.", "The transition across r²SCAN's least direct gap, at a point near k = (0.09, 0.03, 0), is allowed: its Kane energy 2|p|²/m is 3.8 eV, as a mean over polarisations. Another strong transition lies only 0.05 eV higher, and isn't counted.", "Up to 14 eV, the mean ε₂, smoothed, has a peak of 23 at 8.1 eV.", "The onsets share the error of HSE06's gap. In our tests on crystals other than halides to which it gave 4 to 6 eV, HSE06 missed 14 measured band gaps by 0.4 eV on average, nearly always too narrow, and 28 edges of absorption by as much, either way."]}, "run_times": {"this_property": ["HSE06 single point with band energies (2 atoms, 6×6×6 k-mesh, bands at 2 k-points): 3 s on 16 vCPUs (Intel Xeon).", "r²SCAN single point with independent-particle optics, 2 runs (2 atoms, 8×8×8 k-mesh): 3 s (1 k-point for the optics, 6 empty bands) and 4 s (8 empty bands) on 4 vCPUs (Intel Xeon).", "Together these used 76 vCPU-seconds."]}}